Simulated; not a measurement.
{"formula": "Fe2TiGa", "space_group": "P4/mmm", "property": "Bader charges", "method": {"name": "r²SCAN, with Bader's analysis of the density", "program": "our DFT code", "known_error": "In our tests on over 100 crystals, our DFT code's and VASP's mean charges of an element differed by 0.01 e in the median, and by about 0.3 e at most, in perchlorates, where our DFT code's match a calculation with all the electrons."}, "notes": ["A Bader charge is not an oxidation state: in a salt it's usually smaller, and in an alloy it also counts how the atoms share the space.", "Our own script averages the atoms' charges, and gives any maximum of the density on a bond between two like atoms of a non-metal or metalloid to those atoms.", "Electrons between the atoms, as in an electride, count as an atom's unless the density has a maximum there.", "The remaining notes are on the crystal's structure and ground state.", "r²SCAN puts the magnetic metals Cr, Fe and Co too low in energy beside many of their compounds, so one that has been made can seem unstable, most of all where that element is among its competing phases.", "r²SCAN can give a metal moments that are too large, or that the real one lacks, and can choose the wrong order."], "caution": "The crystal's structure or ground state is in some doubt; see the notes after the results.", "structure": {"cell": {"a": 4.056, "c": 3.168}, "sites": [["Fe", "2e", 0, 0.5, 0.5], ["Ti", "1a", 0, 0, 0], ["Ga", "1c", 0.5, 0.5, 0]], "relaxed_in": "r²SCAN", "starting_structure": "a calculated one from the Open Quantum Materials Database"}, "values": {"mean_charges_e": {"Fe": -0.43, "Ti": 1.24, "Ga": -0.37}, "mean_basin_volumes_Å3": {"Fe": 13.9, "Ti": 9.8, "Ga": 14.6}}, "ground_state": {"method": "r²SCAN", "program": "our DFT code", "energy_above_hull_meV_per_atom": 93, "magnetic_order": "antiferromagnetic", "kind_of_order_is_decided_in_this_method": false}, "notes_on_the_results": {"notes": ["The remaining notes are on the crystal's structure and ground state.", "The magnetic order is undecided, since the lowest states are too close to rank with confidence."]}, "run_times": {"this_property": ["Our DFT code, r²SCAN single point with Bader charges (8 atoms, 1,960 k-points, spin-polarised): 74 s on 16 vCPUs (Intel Xeon)."]}}